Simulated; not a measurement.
{"formula": "Pd5PtSn4", "space_group": "Immm", "property": "Bader charges", "method": {"name": "r²SCAN, with Bader's analysis of the density", "program": "our DFT code", "known_error": "In our tests on over 100 crystals, our DFT code's and VASP's mean charges of an element differed by 0.01 e in the median, and by about 0.3 e at most, in perchlorates, where our DFT code's match a calculation with all the electrons."}, "notes": ["Sites are numbered by element in the order of the structure's list, and are given only where an element's atoms differ by 0.05 e or more.", "A Bader charge is not an oxidation state: in a salt it's usually smaller, and in an alloy it also counts how the atoms share the space.", "Our own script averages the atoms' charges, and gives any maximum of the density on a bond between two like atoms of a non-metal or metalloid to those atoms.", "Electrons between the atoms, as in an electride, count as an atom's unless the density has a maximum there.", "The values leave out spin–orbit coupling."], "values": {"mean_charges_e": {"Pd": -0.39, "Pt": -1.06, "Sn": 0.76}, "charges_of_unlike_sites_e": {"Sn1": 0.81, "Sn2": 0.7}, "mean_basin_volumes_Å3": {"Pd": 18.6, "Pt": 21.3, "Sn": 17.5}}, "structure": {"cell": {"a": 3.932, "b": 8.675, "c": 10.823}, "sites": [["Pd", "2a", 0, 0, 0], ["Pd", "8l", 0, 0.3001, 0.341], ["Pt", "2c", 0.5, 0.5, 0], ["Sn", "4g", 0, 0.298, 0], ["Sn", "4i", 0, 0, 0.2485]], "relaxed_in": "r²SCAN", "starting_structure": "a calculated one from the Alexandria database"}, "ground_state": {"method": "r²SCAN", "program": "our DFT code", "energy_above_hull_meV_per_atom": 93, "magnetic_order": "none"}, "run_times": {"this_property": ["Our DFT code, r²SCAN single point with Bader charges (10 atoms, 640 k-points): 19 s on 16 vCPUs (Intel Xeon)."]}}